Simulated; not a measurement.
{"formula": "Sr2Ni(SeO3)2Cl2", "space_group": "P2_1/c", "property": "electronic permittivity and Born charges", "method": {"name": "HSE06 perturbation theory, with the ions held, on the structure from r²SCAN+U (U = 2.4 eV on Ni), in its magnetic order", "program": "dft", "known_error": "In our tests of HSE06 on 15 magnetic insulators, beside four in which it gave no value or didn't finish, the electronic permittivity was typically 6% from the measured one, and no crystal's mean error was much over 10%, except in two compounds of Eu, whose values were 20 and 51% too high."}, "notes": ["The indices and the reflectance, at normal incidence, hold well below the gap and above the vibrations, and the polarisability is by Clausius and Mossotti's relation. A single permittivity is a mean over directions, and the single index and the reflectance follow from the mean electronic permittivity. The principal indices are listed lowest first, and the birefringence is their spread.", "Tensors have x along a and y in the plane of a and b, and a Born tensor is that of the atom at its site's listed position, with a row for each direction of the field. An element's sites are numbered in the structure's order.", "The structure's stability wasn't tested in HSE06.", "The remaining notes are on the crystal's structure and ground state.", "In our tests on oxides of divalent Mn or Ni, the gap in r²SCAN with a U was mostly too narrow, by up to 1.8 eV.", "r²SCAN+U can choose the wrong magnetic order, or give one to a crystal that really has none."], "values": {"electronic_permittivity": 3.29, "refractive_index": 1.81, "principal_refractive_indices": [1.755, 1.84, 1.846], "birefringence": 0.09, "reflectance_below_the_gap": 0.084, "electronic_polarisability_Å3_per_formula_unit": 21.8, "electronic_permittivity_tensor": [[3.41, 0, -0.01], [0, 3.38, 0], [-0.01, 0, 3.08]], "born_charges_e": [{"site": "Sr", "mean": 2.68, "tensor": [[2.6, -0.14, -0.01], [0.02, 2.68, -0.02], [-0.07, 0.16, 2.76]]}, {"site": "Ni", "mean": 2.21, "tensor": [[2.46, -0.03, -0.16], [0.09, 2.23, 0.19], [-0.01, -0.1, 1.94]]}, {"site": "Se", "mean": 2.58, "tensor": [[3.07, -0.06, 0.05], [-0.08, 2.89, 0.39], [0, 0.37, 1.79]]}, {"site": "Cl", "mean": -1.23, "tensor": [[-1.22, 0.01, 0.01], [0.01, -1.32, 0.42], [0.01, 0.33, -1.15]]}, {"site": "O1", "mean": -1.72, "tensor": [[-2.29, -0.72, -0.4], [-0.46, -1.48, -0.08], [0.06, 0.09, -1.38]]}, {"site": "O2", "mean": -1.71, "tensor": [[-2.07, -0.72, 0.16], [-0.55, -1.77, 0.22], [-0.22, -0.15, -1.29]]}, {"site": "O3", "mean": -1.71, "tensor": [[-1.31, 0.07, 0.27], [0.15, -2.12, -1.05], [0.23, -0.43, -1.68]]}]}, "structure": {"cell": {"a": 5.351, "b": 6.466, "c": 13.082, "beta": 111.37}, "sites": [["Sr", "4e", 0.2832, 0.2013, 0.7667], ["Ni", "2a", 0, 0, 0], ["Se", "4e", 0.4212, 0.74, 0.927], ["Cl", "4e", 0.0622, 0.6773, 0.1041], ["O", "4e", 0.1244, 0.6249, 0.3797], ["O", "4e", 0.3835, 0.0778, 0.1056], ["O", "4e", 0.3812, 0.5722, 0.8246]], "relaxed_in": "r²SCAN+U (U = 2.4 eV on Ni)", "starting_structure": "a calculated one from the Materials Project"}, "ground_state": {"method": "r²SCAN+U", "program": "dft", "energy_above_hull_meV_per_atom": 0, "magnetic_order": "antiferromagnetic"}, "run_times": {"this_property": ["HSE06 single point (52 atoms, 9 k-points, spin-polarised): 2.8 min on 16 vCPUs (Intel Xeon).", "HSE06 DFPT permittivity and Born charges with their ground state (52 atoms, 9 k-points, further k-points of its own for the field's response, spin-polarised): 25 min on 32 vCPUs (Intel Xeon).", "Together these used 14 vCPU-hours."]}}